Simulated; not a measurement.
{"formula": "RuAl", "space_group": "Pm-3m", "property": "relaxed structure and ground state", "method": {"name": "revPBE", "program": "dft", "in_general": "The crystal is relaxed with density functional theory in a plane-wave PAW code, using revPBE, a GGA functional, with spin. DFT starts from a learned potential's guess (PET-MAD or PET-OMat) where that lies near the starting structure, and from the starting structure too where the guess goes far. A few collinear magnetic orders are tried wherever a moment survives, and the relaxation keeps the starting symmetry unless such an order lowers it. All this is at 0 K, for perfectly ordered crystals, without zero-point energy, spin–orbit coupling, a Hubbard U or long-range dispersion forces."}, "structure": {"cell": {"a": 3.017}, "sites": [["Ru", "1a", 0, 0, 0], ["Al", "1b", 0.5, 0.5, 0.5]], "relaxed_in": "revPBE", "starting_structure": "a measured one from the Crystallography Open Database", "before_relaxation": {"space_group": "Pm-3m", "cell": {"a": 2.992}, "sites": [["Ru", "1a", 0, 0, 0], ["Al", "1b", 0.5, 0.5, 0.5]]}}, "values": {"volume_Å3_per_atom": 13.73, "density_g_per_cm3": 7.75, "formation_energy_eV_per_atom": -0.636, "band_gap_eV": 0.0, "magnetic_order": "none"}, "measured": ["Measured at an unlisted temperature: a = 2.992 Å (Acta Metallurgica 41, 863, 1993; COD 1527371). The relaxed volume is 2.5% larger."], "notes_on_the_results": {"notes": ["Relaxed RuAl: space group Pm-3m, 2 atoms in the primitive cell, 13.73 Å³ per atom, 7.75 g/cm³", "Neighbours: Ru has 8 Al at 2.61 Å and 6 Ru at 3.02 Å. Al has 8 Ru at 2.61 Å and 6 Al at 3.02 Å.", "Formation energy: −0.636 eV per atom, from hcp Ru (space group P6_3/mmc) and fcc Al (space group Fm-3m).", "Magnetism: no moments. No lower state came from starting with parallel or opposed spins.", "Band gap (revPBE): none, so it is a metal. The density of states at the Fermi level, averaged over about 0.1 eV, is 0.85 per eV per atom."]}, "run_times": {"this_calculation": ["revPBE single point, 8 runs: from 1 s (2 atoms, 2,048 k-points, light settings) to 13 s (4 atoms, 1,024 k-points, spin-polarised, light settings) on 4 vCPUs, summing to 31 s.", "revPBE relaxation, 2 runs (2 atoms): 5 s (3,456 k-points, 5 steps) and 10 s (8,788 k-points, 4 steps) on 4 vCPUs (AMD EPYC).", "revPBE single point with band energies (2 atoms, 1,458 k-points, bands at 288 k-points): 2 s on 4 vCPUs (AMD EPYC).", "Together these used 3.2 vCPU-minutes."]}}